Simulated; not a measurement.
{"formula": "ScCoSn4", "space_group": "I4/mcm", "property": "magnetic ground state among collinear orders", "method": {"name": "r²SCAN", "program": "dft", "known_error": "On metals of V to Ni other than oxides and halides in our tests, it told rightly whether a magnet has a net moment or is an antiferromagnet in 82 of 96, made strong magnets' net moments 14% too large on average, and gave moments to 13 of 22 that have no magnetic order. Its competing phases and elements may have used any of our builds. Put on one zero, their energies agreed within 0.13 meV per atom in nine of ten, but about one magnetic run in fifty ended in another state."}, "notes": ["The moments are spins alone, and a site's is that within a sphere whose radius is about 0.4 of its atom's shortest bond.", "The values with spin–orbit coupling rest on a further run, with no atom moved and the spins started along c. All the others leave it out.", "r²SCAN puts the magnetic metals Cr, Fe and Co too low in energy beside many of their compounds, so one that has been made can seem unstable, most of all where that element is among its competing phases. r²SCAN puts grey tin, the reference for Sn, about 0.1 eV per atom too far below white tin, the metal (against the real difference in Mehl et al., arXiv:2010.07168). So a metal's formation energy can be about 0.1 eV too high for each Sn atom, as our fit to measured intermetallics also finds, with a wide scatter. That changes its energy above the hull only where elemental Sn is a competing phase.", "Plain r²SCAN's moments in the antiferromagnetic metals that we tested were about right where the measured ones are large, but 1 to 2 μB too high where those are about 2 μB or less. Plain r²SCAN also gives moments, small or large, to many metals that have no magnetic order."], "caution": "Some of these results are doubtful; see the notes after them.", "values": {"magnetic_order": "antiferromagnetic", "kind_of_order_is_decided_in_this_method": false, "net_moment_μB_per_formula_unit": 0.0, "site_moments_μB": {"Co": [0.72, -0.72]}, "with_spin_orbit": {"sizes_of_spin_moments_μB": {"Co": 0.52}}, "without_it_on_the_same_k_points": {"sizes_of_spin_moments_μB": {"Co": 0.54}}, "list_of_orders": [{"order": "the ground state's order (spins opposed in all of the Co–Co pairs at 4.52 Å)", "energy_meV_per_magnetic_atom": -3.6}, {"order": "no moments", "energy_meV_per_magnetic_atom": 0}]}, "structure": {"cell": {"a": 6.412, "c": 12.698}, "sites": [["Sc", "4c", 0, 0, 0], ["Co", "4a", 0, 0, 0.25], ["Sn", "16l", 0.1663, 0.6663, 0.147]], "relaxed_in": "r²SCAN", "starting_structure": "a calculated one from the Alexandria database"}, "ground_state": {"method": "r²SCAN", "program": "dft", "energy_above_hull_meV_per_atom": 115}, "notes_on_the_results": {"notes": ["By their coarse meshes of k-points, the list's energies can be several meV off.", "The magnetic order is undecided, since the lowest states are too close to rank with confidence. The values are for one of them. Spins are opposed in all of the Co–Co pairs at 4.53 Å and in all at 6.35 Å. The spins form alternating (101) layers, 2.9 Å apart. Only some starts reach its moments, and DFT often gives such a metal moments that the real one lacks, so this one's may not be real.", "This is the lowest state found from ten collinear starts. The list's distances and energies, per Co, are from rougher runs with fewer k-points, on the structure relaxed from parallel spins. With the two compared states relaxed and with the full k-points, this state lies 3.4 meV per Co below the state without moments."]}}